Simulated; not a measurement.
{"formula": "Mg2RhHg2", "space_group": "I4/mmm", "property": "Bader charges", "method": {"name": "r²SCAN, with Bader's analysis of the density", "program": "our DFT code", "known_error": "In our tests on over 100 crystals, our DFT code's and VASP's mean charges of an element differed by 0.01 e in the median, and by about 0.3 e at most, in perchlorates, where our DFT code's match a calculation with all the electrons."}, "notes": ["A Bader charge is not an oxidation state: in a salt it's usually smaller, and in an alloy it also counts how the atoms share the space.", "Our own script averages the atoms' charges, and gives any maximum of the density on a bond between two like atoms of a non-metal or metalloid to those atoms.", "Electrons between the atoms, as in an electride, count as an atom's unless the density has a maximum there.", "The values leave out spin–orbit coupling."], "structure": {"cell": {"a": 3.178, "c": 18.629}, "sites": [["Mg", "4e", 0, 0, 0.4218], ["Rh", "2a", 0, 0, 0], ["Hg", "4e", 0, 0, 0.1869]], "relaxed_in": "r²SCAN", "starting_structure": "a calculated one from the Alexandria database"}, "values": {"mean_charges_e": {"Mg": 1.58, "Rh": -2.1, "Hg": -0.52}, "mean_basin_volumes_Å3": {"Mg": 5.9, "Rh": 28.7, "Hg": 26.8}}, "ground_state": {"method": "r²SCAN", "program": "our DFT code", "energy_above_hull_meV_per_atom": 12, "magnetic_order": "none"}, "run_times": {"this_property": ["Our DFT code, r²SCAN single point with Bader charges (5 atoms, 1,024 k-points): 15 s on 4 vCPUs (Intel Xeon)."]}}